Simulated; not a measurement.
{"formula": "YMg3Ru", "space_group": "P2_1/m", "property": "relaxed structure and formation energy", "method": {"name": "r²SCAN", "program": "dft", "known_error": "On alloys and other crystals with few anions or none in our tests, it missed measured formation enthalpies by 0.05 eV per atom and volumes by 1.5% on average. Its competing phases and elements may have used any of our builds. Put on one zero, their energies agreed within 0.13 meV per atom in nine of ten, but about one magnetic run in fifty ended in another state."}, "notes": ["A learned potential took the relaxation's first steps, and DFT finished it. No distortion of lower symmetry was looked for, except any that an order of spins or orbitals brings, so the crystal may be unstable against one.", "The hull is built from a list of measured and predicted phases of these elements, in the same method. Most of those were relaxed by a learned potential and then loosely by DFT, which in a few left the potential's cell as it was.", "In our tests the cohesive energies of 22 transition metals missed by 0.4 eV per atom on average, and a compound carries its elements' errors in proportion.", "The states at the Fermi level are averaged over about 0.1 eV.", "A label such as Mg1 counts that element's sites, in the structure's order.", "The formation energy is relative to hcp Y (ferromagnetic in r²SCAN, unlike the real metal; the moments lower that metal by about 40 meV per Y atom), hcp Mg and hcp Ru.", "Our list of phases has no other structure of this formula, so none was compared."], "caution": "Some of these results are doubtful; see the notes after them.", "values": {"formation_energy_eV_per_atom": -0.129, "energy_above_hull_meV_per_atom": 39, "cohesive_energy_eV_per_atom": 3.24, "band_gap_eV": 0.0, "states_at_fermi_level_per_eV_per_atom": 0.59, "unenhanced_sommerfeld_coefficient_mJ_per_K2_per_mol_of_atoms": 1.38, "density_g_per_cm3": 3.98, "volume_Å3_per_atom": 21.95, "magnetic_order": "none", "dimensions_of_bonding": 3, "is_polar": false, "nearest_neighbours_Å": {"Mg–Ru": 2.71, "Y–Ru": 2.72}, "neighbours": {"Y": "4 Ru (1 at 2.72, 1 at 2.80 and 2 at 3.20 Å, the nearest two 145° apart), 6 Mg (2 at 3.26, 2 at 3.31 and 2 at 3.42 Å) and 2 Y at 3.50 Å", "Mg1": "1 Ru at 2.74 Å and 8 Mg (2 at 3.03, 2 at 3.18 and 4 at 3.41 Å)", "Mg2": "2 Ru at 2.71 and 2.73 Å, 6 Mg at 2.92 to 3.41 Å and 3 Y (1 at 3.26, 1 at 3.31 and 1 at 3.42 Å)", "Ru": "5 Mg (2 at 2.71, 2 at 2.73 and 1 at 2.74 Å) and 4 Y (1 at 2.72, 1 at 2.80 and 2 at 3.20 Å)"}, "shortest_distances_of_other_pairs_Å": {"Ru–Ru": 3.36}, "lowest_mixture_of_other_formulas": [{"formula": "Y2Mg2Ru", "space_group": "I4/mmm", "share_of_atoms": 0.463, "formation_energy_eV_per_atom": -0.246, "structure_is_by_analogy": true}, {"formula": "YMg20Ru2", "space_group": "Fd-3m", "share_of_atoms": 0.343, "formation_energy_eV_per_atom": -0.081, "structure_is_by_analogy": true}, {"formula": "Mg3Ru2", "space_group": "P4_132", "share_of_atoms": 0.194, "formation_energy_eV_per_atom": -0.138, "structure_is_from": "the Materials Project"}], "energy_above_that_mixture_meV_per_atom": 39}, "structure": {"cell": {"a": 5.265, "b": 5.914, "c": 7.302, "beta": 105.08}, "sites": [["Y", "2e", 0.1057, 0.25, 0.4143], ["Mg", "2e", 0.0047, 0.25, 0.8843], ["Mg", "4f", 0.4877, 0.5032, 0.7904], ["Ru", "2e", 0.6563, 0.25, 0.5328]], "relaxed_in": "r²SCAN", "before_relaxation": {"source": "a calculated one from the Alexandria database", "space_group": "P2_1/m", "cell": {"a": 5.345, "b": 5.902, "c": 7.352, "beta": 106.32}, "sites": [["Y", "2e", 0.106, 0.25, 0.413], ["Mg", "2e", 0.016, 0.25, 0.8822], ["Mg", "4f", 0.4954, 0.5026, 0.7917], ["Ru", "2e", 0.6602, 0.25, 0.5337]]}}, "notes_on_the_results": {"notes": ["In a separate calculation of its elastic constants at 0 K, a strain lowered the structure's energy, so it came out mechanically unstable. These values are for it undistorted.", "The relaxed crystal is itself among the listed phases, one from Alexandria.", "No lower state came from starting with parallel or opposed spins."]}, "run_times": {"relaxation_and_ground_state": ["The learned potential PET-MAD, first guess at the structure, which DFT may not use (10 atoms): 12 s on 4 vCPUs (AMD EPYC).", "r²SCAN single point, 4 runs (10 atoms): from 11 s (144 k-points, light settings) to 18 s (48 k-points, spin-polarised) on 4 vCPUs (AMD EPYC), summing to 53 s.", "r²SCAN single point, 9 runs: from 7 s (10 atoms, 150 k-points, spin-polarised, light settings) to 18 s (20 atoms, 72 k-points, spin-polarised, light settings) on 16 vCPUs (AMD EPYC), summing to 1.8 min.", "r²SCAN relaxation (10 atoms, 200 k-points, 6 steps): 15 s on 16 vCPUs (AMD EPYC).", "r²SCAN single point with band energies (10 atoms, 200 k-points, bands at 320 k-points): 15 s on 16 vCPUs (AMD EPYC).", "Together these used 41 vCPU-minutes."]}}